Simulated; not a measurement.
{"material": "amorphous Al₀.₉Hf₀.₁O₁.₁₃N₀.₂₈ on Si", "family": "amorphous insulators on silicon, germanium and other cubic channels", "design": {"channel": "Si", "host": "Al", "guest": "Hf", "share": 0.1, "nitrogen": 0.2}, "what": "one periodic stack of amorphous Al₀.₉Hf₀.₁O₁.₁₃N₀.₂₈ and Si(001), with two interfaces", "formula": "Al51Hf6N19O76Si88", "method": "A stack is periodic, with two abrupt interfaces on Si(001), and has no native oxide, interlayer, hydrogen or fixed charge. The insulator has just enough extra anions to take the electrons of the faces' cut bonds. The insulator was melted and quenched between the faces by the learned potential PET-MAD, with every mass set to 25 u, under restraints that keep the channel whole, its back bonds free of anions, the anions apart and the film unpolarised. Then r²SCAN relaxed it for up to about eight steps at one k-point, with the channel's inner planes held, and lined up the two sides by the potentials at their atoms. The insulator's edges are medians over 6 cells of the glass alone, which PET-MAD quenched and r²SCAN relaxed. They are from PBE0 with 1/ε∞ of exact exchange, in one snapshot of PET-MAD's zero-point and 300 K vibrations. The channel's edges are HSE06's at r²SCAN's lattice, with the valence edge raised as spin–orbit coupling raises r²SCAN's. The code is our DFT code, but for the channel's lattice and spin–orbit shift and the glass's ε∞, which are VASP's.", "check_against_measurements": {"summary": "This method failed its check, against internal photoemission from one group on 12 channels and photoemission from seven groups on silicon. Between channels, a change in the insulator's conduction edge over the channel's valence edge was 0.68 eV off (root mean square), where 0.5 was allowed and predicting no change gives 0.70. A change of insulator was 0.69 eV off for electrons, against 0.64, and 0.87 for holes, against 0.92. Without silica, both were about twice as far off as predicting no change. Against internal photoemission, the conduction edges of insulators other than silica lay 0.5 eV too low on silicon, on average, and 0.5 eV too high on germanium. Barriers for holes were 0.7 eV too high on average, and Al₂O₃'s and HfO₂'s on silicon 0.9 to 2.3 eV too high. Nine of the alloy channels weren't compared, SiGe among them. The channel's gap, which the barrier for electrons subtracts, is unchecked, as are the density, the permittivity and the bonds.", "properties": {}}, "caveats": ["The potential feels no long-range field, and it sets where the ions near the interface end up, and so the interface's dipole. Melting eight pairs again in r²SCAN moved their mean barriers by up to 0.7 eV, and the standard errors leave that out.", "A stack has a gap if r²SCAN gives it over 0.3 eV at its one k-point. The others are averaged in, and the mean is unsound if they are the majority.", "By our own rule, a cell is partly crystallised if its cations' strongest Bragg peak is over half a perfect crystal's. Glassy ones have 0.15 to 0.4 of it, and some lie between.", "The hybrid's gaps of these glasses can miss those of real films by about 2 eV either way. Silica's is 9.9 eV against a measured 8.9 (Afanas'ev and Stesmans, 2000)."], "why_null": "On silicon, melts by this potential put the conduction edges of Al₂O₃, AlN and ZrO₂ 0.9 to 1.7 eV below those from internal photoemission, so such melts' barriers are left null where the cations are mostly Al or mostly Zr.", "against_photoemission": "This very pair wasn't compared. In the check's Al₂O₃ on Si, the insulator's conduction edge over the channel's valence edge is 1.37 eV below the median of 4 series of measurements (whose values span 0.6 eV), and the barrier for holes is 1.87 eV above the median of 6 series of measurements (whose values span 1.0 eV). Nitrogen moves the valence edge, and this design may miss by another amount.", "this_stack": {"electron_barrier_ev": null, "hole_barrier_ev": null, "r2scan_gap_at_one_k_point_ev": 0.758}, "mean_of_all_stacks": {"electron_barrier_ev": null, "hole_barrier_ev": null, "percent_with_a_gap": 100.0}, "partly_crystallised": false, "strongest_bragg_peak_of_the_cations": 0.145, "mean_atom_of_the_channel_faces": {"bonds_to_insulator_anions": 1.938, "bonds_to_insulator_cations": 0.25, "bonds_along_the_face": 0.0, "share_with_under_four_bonds": 0.062}, "largest_force_left_ev_angstrom": 0.143, "quench_ps": 13.8, "structure_from_learned_potential": {"lattice_angstrom": [[10.88, 0.0, 0.0], [0.0, 10.88, 0.0], [0.0, 0.0, 31.349]], "sites_fractional": [["Si", 0.0133, 0.0185, 0.4293], ["Si", 0.2152, 0.232, 0.4413], ["Si", 0.9991, 0.5337, 0.441], ["Si", 0.2205, 0.7213, 0.4388], ["Si", 0.5175, 0.0023, 0.43], ["Si", 0.7258, 0.2136, 0.4339], ["Si", 0.5184, 0.5077, 0.4307], ["Si", 0.725, 0.7182, 0.4251], ["Si", 0.1117, 0.3809, 0.3981], ["Si", 0.368, 0.1261, 0.3956], ["Si", 0.1287, 0.8704, 0.3927], ["Si", 0.3685, 0.6209, 0.3934], ["Si", 0.6275, 0.3656, 0.3904], ["Si", 0.8735, 0.1267, 0.3871], ["Si", 0.6242, 0.8708, 0.3855], ["Si", 0.8773, 0.6199, 0.3872], ["Si", 0.0007, 0.2561, 0.3479], ["Si", 0.2495, 0.0003, 0.3489], ["Si", 0.001, 0.7524, 0.3471], ["Si", 0.2448, 0.4942, 0.35], ["Si", 0.494, 0.2472, 0.3486], ["Si", 0.7523, 0.9975, 0.345], ["Si", 0.4915, 0.7446, 0.3468], ["Si", 0.7486, 0.4941, 0.3464], ["Si", 0.125, 0.125, 0.3037], ["Si", 0.375, 0.375, 0.3037], ["Si", 0.125, 0.625, 0.3037], ["Si", 0.375, 0.875, 0.3037], ["Si", 0.625, 0.125, 0.3037], ["Si", 0.875, 0.375, 0.3037], ["Si", 0.625, 0.625, 0.3037], ["Si", 0.875, 0.875, 0.3037], ["Si", 0.0, 0.0, 0.2603], ["Si", 0.25, 0.25, 0.2603], ["Si", 0.0, 0.5, 0.2603], ["Si", 0.25, 0.75, 0.2603], ["Si", 0.5, 0.0, 0.2603], ["Si", 0.75, 0.25, 0.2603], ["Si", 0.5, 0.5, 0.2603], ["Si", 0.75, 0.75, 0.2603], ["Si", 0.125, 0.375, 0.2169], ["Si", 0.375, 0.125, 0.2169], ["Si", 0.125, 0.875, 0.2169], ["Si", 0.375, 0.625, 0.2169], ["Si", 0.625, 0.375, 0.2169], ["Si", 0.875, 0.125, 0.2169], ["Si", 0.625, 0.875, 0.2169], ["Si", 0.875, 0.625, 0.2169], ["Si", 0.0, 0.25, 0.1735], ["Si", 0.25, 0.0, 0.1735], ["Si", 0.0, 0.75, 0.1735], ["Si", 0.25, 0.5, 0.1735], ["Si", 0.5, 0.25, 0.1735], ["Si", 0.75, 0.0, 0.1735], ["Si", 0.5, 0.75, 0.1735], ["Si", 0.75, 0.5, 0.1735], ["Si", 0.125, 0.125, 0.1301], ["Si", 0.375, 0.375, 0.1301], ["Si", 0.125, 0.625, 0.1301], ["Si", 0.375, 0.875, 0.1301], ["Si", 0.625, 0.125, 0.1301], ["Si", 0.875, 0.375, 0.1301], ["Si", 0.625, 0.625, 0.1301], ["Si", 0.875, 0.875, 0.1301], ["Si", 0.0054, 0.0063, 0.0872], ["Si", 0.246, 0.2501, 0.085], ["Si", 0.0004, 0.499, 0.0825], ["Si", 0.2572, 0.7425, 0.0869], ["Si", 0.504, 0.9965, 0.0875], ["Si", 0.743, 0.2626, 0.0867], ["Si", 0.4976, 0.5055, 0.0855], ["Si", 0.7512, 0.7516, 0.0871], ["Si", 0.1339, 0.3775, 0.0365], ["Si", 0.3804, 0.1227, 0.0448], ["Si", 0.1448, 0.8821, 0.0467], ["Si", 0.3742, 0.6232, 0.0383], ["Si", 0.6311, 0.3979, 0.0399], ["Si", 0.879, 0.1436, 0.0477], ["Si", 0.627, 0.8757, 0.0427], ["Si", 0.8763, 0.6383, 0.0407], ["Si", 0.9923, 0.2598, 0.995], ["Si", 0.3118, 0.9551, 0.0043], ["Si", 0.0024, 0.7844, 0.0045], ["Si", 0.2838, 0.4705, 0.988], ["Si", 0.4863, 0.2707, 0.0069], ["Si", 0.7865, 0.9884, 0.009], ["Si", 0.5009, 0.7571, 0.9966], ["Si", 0.7125, 0.5733, 0.9936], ["N", 0.3838, 0.3522, 0.9777], ["N", 0.974, 0.8102, 0.5363], ["O", 0.1182, 0.1678, 0.8786], ["N", 0.2336, 0.5322, 0.9411], ["O", 0.8861, 0.1874, 0.8855], ["N", 0.0009, 0.118, 0.5427], ["N", 0.1197, 0.3701, 0.5808], ["O", 0.9387, 0.7877, 0.8243], ["O", 0.7962, 0.463, 0.7291], ["O", 0.5021, 0.6717, 0.5162], ["Al", 0.9747, 0.6866, 0.7803], ["Al", 0.7109, 0.1243, 0.7994], ["O", 0.125, 0.2741, 0.674], ["Hf", 0.2984, 0.0534, 0.7626], ["Al", 0.2893, 0.3515, 0.8011], ["Hf", 0.3577, 0.7566, 0.8353], ["N", 0.6814, 0.5025, 0.5344], ["O", 0.9022, 0.5842, 0.5833], ["Al", 0.1258, 0.6519, 0.6854], ["Al", 0.9869, 0.1821, 0.673], ["Al", 0.2806, 0.1675, 0.8709], ["N", 0.9051, 0.8997, 0.9906], ["O", 0.05, 0.798, 0.6786], ["O", 0.4257, 0.0639, 0.6347], ["O", 0.9245, 0.2084, 0.6251], ["O", 0.6398, 0.2344, 0.891], ["O", 0.5933, 0.3723, 0.7155], ["O", 0.7737, 0.9355, 0.6865], ["Al", 0.6553, 0.6045, 0.6477], ["N", 0.2263, 0.4703, 0.8354], ["O", 0.2666, 0.7687, 0.4881], ["Al", 0.6419, 0.5275, 0.7299], ["Al", 0.7819, 0.4666, 0.5858], ["O", 0.5557, 0.2817, 0.6093], ["Al", 0.8626, 0.7463, 0.5814], ["Al", 0.9387, 0.0055, 0.947], ["N", 0.4082, 0.8727, 0.9705], ["O", 0.5499, 0.1974, 0.9636], ["Hf", 0.6393, 0.5965, 0.9015], ["Al", 0.9841, 0.2568, 0.5774], ["O", 0.2383, 0.7097, 0.8794], ["O", 0.9252, 0.9816, 0.4693], ["O", 0.627, 0.612, 0.4443], ["O", 0.272, 0.966, 0.7014], ["O", 0.4618, 0.9102, 0.5504], ["O", 0.7678, 0.7533, 0.4747], ["Al", 0.8047, 0.3962, 0.5063], ["Al", 0.9037, 0.7786, 0.8809], ["N", 0.7925, 0.2757, 0.8065], ["O", 0.0126, 0.0245, 0.6895], ["Al", 0.5074, 0.2791, 0.7497], ["O", 0.5879, 0.1473, 0.7658], ["O", 0.3752, 0.2052, 0.7282], ["Hf", 0.3214, 0.9974, 0.5849], ["O", 0.1563, 0.9602, 0.6154], ["Al", 0.1386, 0.663, 0.9227], ["O", 0.3272, 0.3755, 0.6466], ["N", 0.4804, 0.6106, 0.8574], ["O", 0.3052, 0.9051, 0.7978], ["O", 0.9832, 0.639, 0.9012], ["Al", 0.1082, 0.7196, 0.5151], ["Al", 0.6491, 0.8854, 0.8703], ["O", 0.0894, 0.5364, 0.6446], ["N", 0.5803, 0.6426, 0.6972], ["O", 0.1539, 0.6303, 0.5569], ["Al", 0.1728, 0.391, 0.6377], ["O", 0.3947, 0.4179, 0.5583], ["N", 0.736, 0.7502, 0.8821], ["O", 0.4129, 0.8153, 0.643], ["O", 0.5091, 0.561, 0.622], ["O", 0.1006, 0.638, 0.7466], ["N", 0.7432, 0.9986, 0.5219], ["O", 0.6517, 0.5316, 0.7873], ["O", 0.8998, 0.8962, 0.6073], ["Al", 0.233, 0.2761, 0.7158], ["O", 0.9028, 0.8157, 0.7507], ["Al", 0.4971, 0.5363, 0.8059], ["Al", 0.922, 0.8882, 0.7014], ["Al", 0.6319, 0.9325, 0.5558], ["O", 0.9111, 0.4879, 0.4792], ["O", 0.7409, 0.456, 0.6414], ["Al", 0.4552, 0.4048, 0.6149], ["O", 0.469, 0.9071, 0.4656], ["O", 0.344, 0.0536, 0.9009], ["O", 0.7836, 0.0722, 0.9617], ["Al", 0.9035, 0.4941, 0.9135], ["Al", 0.0617, 0.5378, 0.5866], ["O", 0.357, 0.3028, 0.8883], ["N", 0.796, 0.249, 0.4798], ["Al", 0.5026, 0.5004, 0.526], ["O", 0.1464, 0.1537, 0.7461], ["Al", 0.1406, 0.9348, 0.6705], ["N", 0.6002, 0.6644, 0.9685], ["O", 0.7251, 0.9784, 0.8293], ["O", 0.7821, 0.5362, 0.949], ["O", 0.0086, 0.4033, 0.8816], ["Al", 0.2634, 0.5777, 0.7461], ["O", 0.247, 0.4089, 0.7477], ["O", 0.2983, 0.1851, 0.8134], ["O", 0.8005, 0.0455, 0.7581], ["O", 0.7132, 0.7775, 0.552], ["O", 0.5298, 0.9721, 0.7132], ["Al", 0.7541, 0.8954, 0.6339], ["Al", 0.8537, 0.1132, 0.5087], ["Al", 0.8441, 0.8742, 0.5042], ["O", 0.4537, 0.3802, 0.792], ["O", 0.1229, 0.1076, 0.4551], ["Al", 0.7456, 0.333, 0.6905], ["Al", 0.5771, 0.1404, 0.6323], ["Al", 0.4435, 0.9428, 0.9162], ["O", 0.4682, 0.4487, 0.4745], ["O", 0.1904, 0.9593, 0.5363], ["Al", 0.6714, 0.0463, 0.7172], ["N", 0.9626, 0.9326, 0.8969], ["O", 0.0944, 0.7484, 0.9663], ["Al", 0.8, 0.4459, 0.7871], ["Al", 0.6609, 0.1234, 0.9309], ["O", 0.2248, 0.2657, 0.4939], ["O", 0.6158, 0.1106, 0.442], ["O", 0.6034, 0.9842, 0.9139], ["O", 0.3784, 0.6331, 0.782], ["O", 0.7726, 0.4588, 0.8762], ["Al", 0.0299, 0.9501, 0.5701], ["Al", 0.2612, 0.325, 0.5493], ["O", 0.8891, 0.2485, 0.7118], ["Hf", 0.9617, 0.1938, 0.7698], ["O", 0.9333, 0.5382, 0.8035], ["O", 0.5199, 0.4544, 0.9151], ["N", 0.2867, 0.6316, 0.6926], ["Al", 0.4314, 0.6657, 0.6673], ["O", 0.4818, 0.8588, 0.8674], ["O", 0.0286, 0.148, 0.9587], ["O", 0.9509, 0.356, 0.9548], ["Al", 0.9931, 0.0645, 0.865], ["O", 0.6735, 0.1719, 0.6782], ["Al", 0.8657, 0.9195, 0.7967], ["Al", 0.1561, 0.1113, 0.5177], ["Al", 0.4181, 0.8108, 0.506], ["Hf", 0.3393, 0.4987, 0.8875], ["Al", 0.4213, 0.9425, 0.6757], ["Al", 0.4811, 0.3049, 0.9252], ["Al", 0.0603, 0.4485, 0.8305], ["Al", 0.6691, 0.6651, 0.5132], ["O", 0.7494, 0.7297, 0.6289], ["O", 0.862, 0.3509, 0.5579], ["O", 0.9758, 0.0421, 0.8097], ["N", 0.0979, 0.6425, 0.46], ["O", 0.2785, 0.1624, 0.5604], ["O", 0.6464, 0.9951, 0.609], ["Al", 0.0162, 0.2621, 0.9107], ["O", 0.0489, 0.3222, 0.7965], ["Al", 0.7722, 0.2971, 0.8655]]}, "structure_after_r2scan": {"lattice_angstrom": [[10.88, 0.0, 0.0], [0.0, 10.88, 0.0], [0.0, 0.0, 31.349]], "sites_fractional": [["Si", 0.0139, 0.0158, 0.4286], ["Si", 0.2165, 0.2293, 0.4404], ["Si", 0.0003, 0.5299, 0.44], ["Si", 0.2224, 0.7182, 0.438], ["Si", 0.519, 0.0022, 0.4301], ["Si", 0.7273, 0.2109, 0.4335], ["Si", 0.5191, 0.5054, 0.4294], ["Si", 0.7252, 0.7159, 0.4246], ["Si", 0.1134, 0.3788, 0.3979], ["Si", 0.3688, 0.1248, 0.3956], ["Si", 0.1299, 0.868, 0.3926], ["Si", 0.3703, 0.6204, 0.3928], ["Si", 0.6296, 0.3635, 0.3901], ["Si", 0.8744, 0.1254, 0.3868], ["Si", 0.6255, 0.8707, 0.3859], ["Si", 0.878, 0.6189, 0.3869], ["Si", 0.0008, 0.2553, 0.3475], ["Si", 0.2494, 0.9999, 0.3487], ["Si", 0.0009, 0.7518, 0.3467], ["Si", 0.2452, 0.4941, 0.3494], ["Si", 0.4944, 0.2463, 0.3483], ["Si", 0.7526, 0.9968, 0.3448], ["Si", 0.4929, 0.7455, 0.3466], ["Si", 0.7484, 0.4938, 0.3461], ["Si", 0.125, 0.125, 0.3037], ["Si", 0.375, 0.375, 0.3037], ["Si", 0.125, 0.625, 0.3037], ["Si", 0.375, 0.875, 0.3037], ["Si", 0.625, 0.125, 0.3037], ["Si", 0.875, 0.375, 0.3037], ["Si", 0.625, 0.625, 0.3037], ["Si", 0.875, 0.875, 0.3037], ["Si", 0.0, 0.0, 0.2603], ["Si", 0.25, 0.25, 0.2603], ["Si", 0.0, 0.5, 0.2603], ["Si", 0.25, 0.75, 0.2603], ["Si", 0.5, 0.0, 0.2603], ["Si", 0.75, 0.25, 0.2603], ["Si", 0.5, 0.5, 0.2603], ["Si", 0.75, 0.75, 0.2603], ["Si", 0.125, 0.375, 0.2169], ["Si", 0.375, 0.125, 0.2169], ["Si", 0.125, 0.875, 0.2169], ["Si", 0.375, 0.625, 0.2169], ["Si", 0.625, 0.375, 0.2169], ["Si", 0.875, 0.125, 0.2169], ["Si", 0.625, 0.875, 0.2169], ["Si", 0.875, 0.625, 0.2169], ["Si", 0.0, 0.25, 0.1735], ["Si", 0.25, 0.0, 0.1735], ["Si", 0.0, 0.75, 0.1735], ["Si", 0.25, 0.5, 0.1735], ["Si", 0.5, 0.25, 0.1735], ["Si", 0.75, 0.0, 0.1735], ["Si", 0.5, 0.75, 0.1735], ["Si", 0.75, 0.5, 0.1735], ["Si", 0.125, 0.125, 0.1301], ["Si", 0.375, 0.375, 0.1301], ["Si", 0.125, 0.625, 0.1301], ["Si", 0.375, 0.875, 0.1301], ["Si", 0.625, 0.125, 0.1301], ["Si", 0.875, 0.375, 0.1301], ["Si", 0.625, 0.625, 0.1301], ["Si", 0.875, 0.875, 0.1301], ["Si", 0.0053, 0.0058, 0.0875], ["Si", 0.2455, 0.2481, 0.0855], ["Si", 0.9992, 0.4961, 0.0828], ["Si", 0.2582, 0.7412, 0.0872], ["Si", 0.5039, 0.9944, 0.0877], ["Si", 0.7432, 0.2621, 0.0872], ["Si", 0.4975, 0.5035, 0.0857], ["Si", 0.7518, 0.7501, 0.0873], ["Si", 0.1288, 0.37, 0.0367], ["Si", 0.3767, 0.1181, 0.0452], ["Si", 0.1393, 0.8769, 0.0472], ["Si", 0.3695, 0.6168, 0.0387], ["Si", 0.6281, 0.3916, 0.0401], ["Si", 0.8738, 0.1382, 0.0484], ["Si", 0.6237, 0.8704, 0.0433], ["Si", 0.8725, 0.6313, 0.041], ["Si", 0.9876, 0.2483, 0.9959], ["Si", 0.3075, 0.9477, 0.0056], ["Si", 0.9974, 0.7766, 0.0053], ["Si", 0.2771, 0.463, 0.9895], ["Si", 0.482, 0.2654, 0.0074], ["Si", 0.7817, 0.9824, 0.0105], ["Si", 0.4981, 0.7482, 0.9987], ["Si", 0.7081, 0.5622, 0.9949], ["N", 0.3789, 0.3465, 0.979], ["N", 0.9773, 0.8043, 0.5346], ["O", 0.1063, 0.1538, 0.879], ["N", 0.2252, 0.5246, 0.9426], ["O", 0.8738, 0.1755, 0.886], ["N", 0.0039, 0.1113, 0.5423], ["N", 0.1215, 0.3633, 0.5799], ["O", 0.9262, 0.7744, 0.8241], ["O", 0.793, 0.4487, 0.7298], ["O", 0.5056, 0.6676, 0.5158], ["Al", 0.9693, 0.6759, 0.7802], ["Al", 0.6878, 0.1087, 0.7988], ["O", 0.1255, 0.2694, 0.6752], ["Hf", 0.3045, 0.0493, 0.765], ["Al", 0.2824, 0.3428, 0.8041], ["Hf", 0.3492, 0.7468, 0.8364], ["N", 0.6836, 0.497, 0.5337], ["O", 0.9059, 0.5754, 0.5819], ["Al", 0.1298, 0.639, 0.6849], ["Al", 0.9905, 0.1728, 0.673], ["Al", 0.2697, 0.1564, 0.873], ["N", 0.8995, 0.8926, 0.9929], ["O", 0.0628, 0.7888, 0.6784], ["O", 0.4302, 0.0527, 0.6332], ["O", 0.9304, 0.2011, 0.6249], ["O", 0.6277, 0.2253, 0.8922], ["O", 0.5934, 0.3523, 0.7182], ["O", 0.788, 0.9198, 0.6839], ["Al", 0.6573, 0.594, 0.6477], ["N", 0.2152, 0.4583, 0.8383], ["O", 0.2699, 0.7645, 0.4874], ["Al", 0.6382, 0.5117, 0.7302], ["Al", 0.7833, 0.4591, 0.5851], ["O", 0.5606, 0.2709, 0.6074], ["Al", 0.8688, 0.7367, 0.5791], ["Al", 0.9312, 0.9933, 0.9477], ["N", 0.4046, 0.8655, 0.9726], ["O", 0.5447, 0.1897, 0.9647], ["Hf", 0.6325, 0.5851, 0.9028], ["Al", 0.9863, 0.25, 0.5769], ["O", 0.2288, 0.7001, 0.8801], ["O", 0.9257, 0.9797, 0.4687], ["O", 0.6279, 0.6093, 0.4438], ["O", 0.2799, 0.9612, 0.702], ["O", 0.4651, 0.9035, 0.5504], ["O", 0.7692, 0.7499, 0.4743], ["Al", 0.8079, 0.392, 0.5055], ["Al", 0.8932, 0.7661, 0.8809], ["N", 0.7776, 0.2605, 0.8059], ["O", 0.0202, 0.0146, 0.6881], ["Al", 0.4979, 0.2691, 0.7529], ["O", 0.5442, 0.1334, 0.7781], ["O", 0.3668, 0.2029, 0.7283], ["Hf", 0.3229, 0.9938, 0.583], ["O", 0.1616, 0.9524, 0.6144], ["Al", 0.129, 0.6532, 0.9232], ["O", 0.3301, 0.3652, 0.6407], ["N", 0.4718, 0.6026, 0.8584], ["O", 0.3049, 0.8987, 0.7985], ["O", 0.9736, 0.6268, 0.9017], ["Al", 0.1111, 0.7126, 0.5139], ["Al", 0.6397, 0.874, 0.8708], ["O", 0.0909, 0.5278, 0.6435], ["N", 0.5807, 0.6279, 0.6973], ["O", 0.1567, 0.625, 0.5564], ["Al", 0.1759, 0.3826, 0.6374], ["O", 0.4001, 0.4114, 0.5562], ["N", 0.7258, 0.7379, 0.8827], ["O", 0.4106, 0.8006, 0.6458], ["O", 0.5121, 0.5507, 0.6217], ["O", 0.0961, 0.6283, 0.7466], ["N", 0.7475, 0.9942, 0.5226], ["O", 0.6449, 0.5191, 0.7877], ["O", 0.9072, 0.8835, 0.6064], ["Al", 0.2191, 0.2643, 0.7204], ["O", 0.9054, 0.8096, 0.75], ["Al", 0.4904, 0.5295, 0.8068], ["Al", 0.9351, 0.8756, 0.7001], ["Al", 0.6351, 0.9256, 0.5552], ["O", 0.9136, 0.4858, 0.479], ["O", 0.7431, 0.4459, 0.6409], ["Al", 0.4605, 0.3955, 0.612], ["O", 0.4717, 0.909, 0.4666], ["O", 0.3339, 0.0437, 0.9038], ["O", 0.7771, 0.0628, 0.9627], ["Al", 0.8948, 0.4816, 0.9141], ["Al", 0.0654, 0.5298, 0.5855], ["O", 0.3468, 0.2914, 0.8904], ["N", 0.7997, 0.2449, 0.4794], ["Al", 0.5057, 0.4957, 0.5242], ["O", 0.1408, 0.1399, 0.7487], ["Al", 0.1514, 0.9275, 0.6699], ["N", 0.5958, 0.6531, 0.9706], ["O", 0.7141, 0.9625, 0.8283], ["O", 0.7753, 0.5228, 0.9501], ["O", 0.9974, 0.39, 0.8825], ["Al", 0.257, 0.5642, 0.7474], ["O", 0.2329, 0.3976, 0.7515], ["O", 0.289, 0.1776, 0.8159], ["O", 0.7815, 0.0373, 0.7572], ["O", 0.718, 0.7714, 0.5516], ["O", 0.5425, 0.9649, 0.7096], ["Al", 0.761, 0.8808, 0.6316], ["Al", 0.8559, 0.1091, 0.5084], ["Al", 0.8465, 0.8707, 0.5033], ["O", 0.4434, 0.3756, 0.7933], ["O", 0.1233, 0.1054, 0.4543], ["Al", 0.746, 0.3202, 0.691], ["Al", 0.5804, 0.1302, 0.6308], ["Al", 0.4366, 0.9337, 0.9174], ["O", 0.4688, 0.4458, 0.4731], ["O", 0.1939, 0.956, 0.5348], ["Al", 0.6876, 0.0256, 0.7098], ["N", 0.9498, 0.9206, 0.8973], ["O", 0.085, 0.742, 0.9659], ["Al", 0.7932, 0.4329, 0.7877], ["Al", 0.6543, 0.1136, 0.9318], ["O", 0.2278, 0.2609, 0.4933], ["O", 0.6159, 0.111, 0.4434], ["O", 0.5967, 0.9753, 0.9141], ["O", 0.3695, 0.624, 0.7832], ["O", 0.7632, 0.4457, 0.8769], ["Al", 0.0336, 0.9432, 0.5686], ["Al", 0.2646, 0.3206, 0.5489], ["O", 0.8886, 0.2344, 0.7115], ["Hf", 0.9493, 0.1813, 0.7712], ["O", 0.926, 0.5281, 0.8037], ["O", 0.5104, 0.4448, 0.9151], ["N", 0.2883, 0.609, 0.6936], ["Al", 0.4313, 0.65, 0.6681], ["O", 0.4723, 0.8478, 0.8693], ["O", 0.0224, 0.1364, 0.9593], ["O", 0.9438, 0.344, 0.9563], ["Al", 0.9799, 0.0519, 0.8651], ["O", 0.6795, 0.1604, 0.6763], ["Al", 0.854, 0.9063, 0.7963], ["Al", 0.1581, 0.1082, 0.5167], ["Al", 0.4214, 0.8066, 0.5051], ["Hf", 0.3307, 0.4887, 0.8894], ["Al", 0.4261, 0.9334, 0.6751], ["Al", 0.4768, 0.2937, 0.9247], ["Al", 0.0501, 0.4371, 0.8317], ["Al", 0.6725, 0.6599, 0.5126], ["O", 0.7528, 0.7167, 0.6281], ["O", 0.8635, 0.3436, 0.5574], ["O", 0.9611, 0.0291, 0.8099], ["N", 0.1011, 0.6375, 0.459], ["O", 0.2816, 0.1589, 0.56], ["O", 0.6518, 0.9832, 0.6092], ["Al", 0.0049, 0.2489, 0.9112], ["O", 0.0315, 0.3101, 0.7985], ["Al", 0.7596, 0.2841, 0.8651]]}, "definitions": "The barrier for holes is the channel's valence edge less the insulator's, and that for electrons is the insulator's conduction edge less the channel's. By our own rule, the glass's valence edge passes over one filled level for every 20 anions, which in oxides usually puts it 0.2 to 0.7 eV under the highest, and with nitrogen can put it further. Its conduction edge passes over up to as many empty levels that are spread over fewer than ten atoms.", "run_times": ["r²SCAN and HSE06 on the channel's crystal in our DFT code (8 atoms): 26 s on 16 vCPUs (Intel Xeon).", "melt, quench and vibrations of the glass with PET-MAD, 6 runs (123 atoms): 1,410 to 1,506 s each on 4 vCPUs (Intel Xeon).", "r²SCAN relaxation of the glass in our DFT code, 6 runs (123 atoms): 145 to 904 s each on 16 vCPUs (AMD EPYC, Intel Xeon).", "levels of the glass in our DFT code, once with HSE06 and twice with dielectric-dependent PBE0, 6 runs (123 atoms): 229 to 490 s each on 16 vCPUs (AMD EPYC, Intel Xeon).", "melt and quench of the insulator on the channel with PET-MAD, 10 runs (240 atoms): 1,121 to 1,527 s each on 16 vCPUs (AMD EPYC).", "r²SCAN relaxation of the stack in our DFT code, 10 runs (240 atoms): 83 to 247 s each on 16 vCPUs (AMD EPYC, Intel Xeon)."]}